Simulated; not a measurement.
{"formula": "SrCa2Te3", "space_group": "Immm", "property": "point defect", "of": {"defect": "interstitial Te"}, "method": {"name": "r²SCAN+rVV10 supercell at one k-point, searched from several starting structures in PBEsol, corrected for its size, and set against HSE06's band edges", "program": "VASP 6.6.1, with our DFT code for the band edges and the permittivity, and pydefect 0.10.1 for the correction"}, "notes": ["Charges from +2 to −2 were calculated, in a supercell of 48 atoms whose images lie 11.2 Å apart. There, at one mean-value k-point, away from Γ, VASP relaxed 16 defect structures with PBEsol, and then, with r²SCAN+rVV10, the best at each charge that the defect held. A relaxation stops, often at its first step in the second functional, once it is predicted to gain under 4 meV more in the first or 8 meV in the second, and that gain is counted. One that runs out of steps may have up to 50 meV left. The size correction (after Kumagai and Oba) uses a static permittivity of 11.0 to 11.6 by axis.", "The remaining notes are on the crystal's structure and ground state.", "The gap in r²SCAN+rVV10 is typically 20 to 30% too narrow, by our tests.", "With spin–orbit coupling a gap in r²SCAN+rVV10 is usually too narrow, so it needn't be nearer the real one than the gap without."], "structure": {"cell": {"a": 4.561, "b": 6.472, "c": 13.688}, "sites": [["Sr", "2a", 0, 0, 0], ["Ca", "4i", 0, 0, 0.3345], ["Te", "2d", 0.5, 0, 0.5], ["Te", "4j", 0.5, 0, 0.1738]], "relaxed_in": "r²SCAN+rVV10", "starting_structure": "a calculated one from the Alexandria database"}, "values": {"host_band_gap_eV": 2.33, "stable_charges": [1, 0], "transition_levels": [{"charges": "+1/0", "above_valence_band_eV": 0.11, "below_conduction_band_eV": 2.22}], "formation_energy_with_fermi_level_at_valence_band_top_eV": {"+2": 2.01, "+1": 1.88, "0": 1.98, "-1": 4.64, "-2": 7.17}, "formation_energy_with_fermi_level_in_mid_gap_eV": 1.98, "growth_for_these_energies": {"favours_the_defect": "most", "chemical_potentials_from_elements_at_0_K_eV": {"Te": 0.0}, "in_equilibrium_with": ["the phases into which the crystal would decompose, in its place", "elemental Te"]}, "opposite_growth": {"chemical_potentials_from_elements_at_0_K_eV": {"Te": -3.85}, "in_equilibrium_with": ["the phases into which the crystal would decompose, in its place", "elemental Ca", "solid CaTe from the Materials Project"], "adds_to_formation_energy_eV": 3.85}, "unpaired_electrons": {"+1": 1, "0": 0}}, "ground_state": {"method": "r²SCAN+rVV10", "program": "our DFT code", "energy_above_hull_meV_per_atom": 11, "magnetic_order": "none"}, "notes_on_the_results": {"notes": ["Aligned by the mean electrostatic potential, HSE06's valence-band top lies 0.24 eV below r²SCAN+rVV10's, and its conduction-band bottom 0.16 eV above r²SCAN+rVV10's, whose gap is 1.92 eV with the supercell's settings. These values leave out spin–orbit coupling, which narrows the ground state's gap by 0.27 eV. Unless it is said below, a deep level stays put while those edges move, so its depth changes by that edge's shift.", "No negative state was found to be stable in the gap (though the crossing (0/−1) lies only 0.33 eV inside the conduction band).", "At a charge of 0, it has 2 Te at 2.73 to 3.32 Å and 2 Ca at 2.90 Å, and one Te atom has moved 1.4 Å away from it. At a charge of +1, with one unpaired electron and 53% of the atoms' spin on two Te, it has 1 Te at 2.71 Å and 2 Ca at 2.93 Å, and one Te atom has moved 1.4 Å away from it.", "At a charge of +2 it or the atoms near it can rearrange, but the best such structure that was found misses being stable by 0.14 eV where it comes nearest: it has 2 Te at 2.80 to 3.05 Å, 2 Ca at 2.97 Å and 1 Sr at 3.25 Å, and one Te atom has moved 1.4 Å away from it.", "These energies put the crystal 11 meV per atom above its competing phases of other formulas, which is within the functional's error, so it is taken as level with them, which narrows the chemical potentials' range or fixes them.", "The level (+1/0) lies inside r²SCAN's own valence band, and would leave the gap if it moved with that edge to HSE06's. The level (+1/0) lies so near the valence-band top that the charge +1 may not be stable. Each charge's spin was chosen at a k-point that splits degenerate levels, and in PBEsol unless another came close there, so a higher one may be the true one. Only its likeliest places were calculated, so a lower one may have been missed. Only the nearest neighbours are listed, so longer bonds may be left out."], "on_the_method": {"known_error": "This sort of defect wasn't checked systematically, but donors' levels deeper than 0.1 eV were 0.4 eV from measured ones on average, and anion vacancies' 0.6 eV; formation energies were 0.5 eV off for Schottky and Frenkel pairs, nearly all in halides, and a like calculation of neutral oxygen vacancies was 0.8 eV off."}}, "run_times": {"this_property": ["Our DFT code, r²SCAN single point, 2 runs (6 atoms): 6 s (48 k-points) and 11 s (192 k-points) on 4 vCPUs (AMD EPYC).", "Our DFT code, r²SCAN single point with band energies, 3 runs (6 atoms, 48 k-points): from 11 s (bands at 18 k-points) to 15 s (bands at 38 k-points) on 4 vCPUs (AMD EPYC), summing to 39 s.", "Our DFT code, HSE06 single point with band energies (6 atoms, 48 k-points, bands at 2 k-points): 47 s on 16 vCPUs (Intel Xeon).", "Our DFT code, r²SCAN single point with band energies (6 atoms, 135 k-points, bands at 4 k-points): 7 s on 4 vCPUs (Intel Xeon).", "Our DFT code, r²SCAN DFPT Γ-point phonons, permittivity and Born charges with their ground state (6 atoms, 72 k-points, further k-points of its own for the field's response): 32 s on 16 vCPUs (Intel Xeon).", "pydefect, finite-size charge corrections, 15 runs: 1 to 3 s each on 4 vCPUs (AMD EPYC), summing to 36 s.", "Its runs, timed or not, include those on the perfect crystal, and any on an element, but not those behind its hull of competing phases."]}}